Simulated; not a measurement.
{"formula": "Ra2CaNpO6", "space_group": "C2/m", "property": "magnetic ordering temperature, exchange couplings and magnons", "method": {"name": "r²SCAN+U (U = 1 eV on Np) fit to collinear orders' energies, with a classical Monte Carlo", "program": "The DFT code and UppASD 6.0.2", "known_error": "Our tests had too few crystals with such spins to give its error."}, "notes": ["These values belong to the calculated collinear order, which may well not be the real one, and another order would have others.", "The couplings are from the energies of collinear orders, with the relaxed crystal held. 17 runs were made, in cells of up to 40 atoms. The k-meshes have 16 to 36 points.", "The Curie–Weiss temperature is much rougher than an ordering temperature, and can have the wrong sign where couplings compete.", "With the same couplings, quantum spins S would have mean-field and Curie–Weiss temperatures (S + 1)/S times as large as these classical ones.", "With a U the couplings and magnons may still be too strong. Classical spins order too low, which can hide that in the temperature.", "The remaining notes are on the crystal's structure and ground state.", "Nearly all the compounds of Ra from which the hull is built are copies of like elements' compounds, so a missing competing phase is likelier than usual.", "The ground state's moments on neptunium are the spins alone, without the orbital moments that spin–orbit coupling brings. The real moments on neptunium, and their order, may be quite different, or they may vanish.", "With spin–orbit coupling a gap in r²SCAN+U is usually too narrow, so it needn't be nearer the real one than the gap without.", "r²SCAN+U can choose the wrong magnetic order, or give one to a crystal that really has none."], "caution": "Some of these results are doubtful; see the notes after them.", "values": {"neel_temperature_K": null}, "structure": {"cell": {"a": 10.71, "b": 6.178, "c": 6.208, "beta": 125.39}, "sites": [["Ra", "4i", 0.25, 0, 0.7489], ["Ca", "2a", 0, 0, 0], ["Np", "2d", 0, 0.5, 0.5], ["O", "4i", 0.2645, 0, 0.2265], ["O", "8j", 0.0196, 0.2637, 0.2846]], "relaxed_in": "r²SCAN+U (U = 1 eV on Np)", "starting_structure": "a guess, made by putting other elements into another crystal's structure, with its cell estimated from like compounds, by learned potentials and a fit to DFT's volumes"}, "ground_state": {"method": "r²SCAN+U", "program": "dft", "energy_above_hull_meV_per_atom": 0, "magnetic_order": "antiferromagnetic"}, "notes_on_the_results": {"notes": ["Because of the f moments of Np, none of the figures below is given as a value.", "They are fitted to E = −Σ J e·e over pairs of unit vectors, so a positive J favours parallel spins. There are 6 couplings, out to 8.8 Å, which take in those of longer bonds. Of the couplings, 2 are too small to tell from none, and taken as none. The fit misses the energies by 0.00 meV per spin, where those energies span 0.56 meV per spin. The spins are Np 1.0 μB, by the orders' net moments. Spin–orbit coupling is left out, and the functional describes the f moments of Np badly, so what follows may be far from the truth.", "The chief couplings in meV, each with the first atom's number of such neighbours and how their spins lie: Np–Np −0.01 (2 at 6.18 Å, parallel), 0.00 (2 at 6.21 Å, opposed), −0.09 (2 at 8.73 Å, opposed), −0.09 (4 at 8.76 Å, opposed).", "All of one atom's couplings add up to: Np +0.52 meV. In such a sum each counts as positive where it favours this order. In the model, parallel spins lie 0.53 meV per spin above this order, with the structure held.", "Cooled in UppASD, the model ends in another collinear order, 0.02 meV per spin below this order. That gain is 7.9% of the cooled state's energy. In that state the Np–Np pairs at 6.18 Å that are parallel in this order have a mean cosine of −1.00, and the Np–Np pairs at 6.21 Å that are opposed in this order have a mean cosine of +1.00.", "In a classical Monte Carlo (UppASD) the cooled state orders at 1.7 K, against 2.2 K in mean field. That state isn't the collinear order that was calculated. The order's stiffness depends on distant couplings, which stand in for all longer ones, so the Monte Carlo's figure is rough. The Curie–Weiss temperature is −2.1 K for these classical spins.", "The remaining notes are on the crystal's structure and ground state.", "The crystal's relaxation began in space group P2_1/c with 20 atoms in the primitive cell, and ended within 0.03 Å of the higher symmetry of space group C2/m."]}, "run_times": {"this_property": ["r²SCAN+U single point, 15 runs (40 atoms, spin-polarised): from 44 s to 2.0 min (both of those: 18 k-points) on 16 vCPUs (Intel Xeon), summing to 20 min.", "r²SCAN+U single point, 2 runs (20 atoms, 36 k-points, spin-polarised): 63 s to 1.7 min each on 4 vCPUs (Intel Xeon).", "UppASD, classical Heisenberg Monte Carlo temperature scan with the model's ground state (4 spins and 20 couplings per cell, supercells of some thousands of spins): 21 s on 16 vCPUs (AMD EPYC).", "Together these used 5.6 vCPU-hours."]}}